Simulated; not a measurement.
{"formula": "ErNi2Ge2", "space_group": "I4/mmm", "property": "electric field gradients and quadrupole couplings", "method": {"name": "r²SCAN", "program": "our DFT code", "known_error": "In our tests on 74 crystals, 83 quadrupole couplings of various elements lay typically 10% from the measured ones, and within 25% four times in five, though small ones can be far off."}, "notes": ["The gradients are for atoms at rest. Vzz is the tensor's principal value of largest size. A coupling is the size of eQVzz/h, for the isotope's tabulated quadrupole moment Q (Stone, IAEA, INDC(NDS)-0833, 2021).", "The gradient at Ni is less sure than the known error says. In our repeats of gradients over 0.3 × 10²¹ V/m² that passed our other checks, our DFT code's and VASP's sizes differed by over a quarter at 17 of 48 sites of Ni and 12 of 44 of Ir, against 4% of all others.", "In our tests on five metals of lanthanides with 4f in the core, each relaxed in both codes, our DFT code's and VASP's gradients at atoms other than the lanthanide and Pt differed by up to a quarter, and small ones and their asymmetries by more.", "Any hyperfine field from the 4f moments of Er is left out.", "The remaining notes are on the crystal's structure and ground state.", "Er is calculated as trivalent, with its 4f electrons held in the core, so their moment and levels are left out. Its PAW file is pslibrary's, regenerated with an added f projector that was set by agreement with VASP."], "caution": "Some of these results are doubtful; see the notes after them.", "structure": {"cell": {"a": 4.018, "c": 9.67}, "sites": [["Er", "2a", 0, 0, 0], ["Ni", "4d", 0, 0.5, 0.25], ["Ge", "4e", 0, 0, 0.3715]], "relaxed_in": "r²SCAN", "starting_structure": "a calculated one from the Materials Project"}, "values": {"sites": {"Er": {"Vzz_1e21_V_per_m2": null}, "Ni": {"Vzz_1e21_V_per_m2": 0.68, "asymmetry": 0.0, "isotope": "61Ni", "quadrupole_coupling_size_MHz": 2.66, "highest_NQR_line_MHz": 1.33}, "Ge": {"Vzz_1e21_V_per_m2": 7.15, "asymmetry": 0.0, "Vzz_axis": "along c (towards a neighbouring Ge)", "isotope": "73Ge", "quadrupole_coupling_size_MHz": 33.9, "highest_NQR_line_MHz": 5.65}}}, "ground_state": {"method": "r²SCAN", "program": "our DFT code", "energy_above_hull_meV_per_atom": 0, "magnetic_order_without_4f_moments": "none"}, "notes_on_the_results": {"notes": ["In 10²¹ V/m², Vzz comes out as −2.8 (asymmetry 0.00) at Er. That isn't given as a value, since the 4f electrons are frozen as a round shell, which leaves out their own gradient.", "By Löwdin's projections, Ge's p orbital along the axis of Vzz holds 0.95 electrons, and the two across it 1.13 each on average. These counts move charge from anions to cations, so they compare only between sites with like neighbours, and to about 0.03 electron. In our tests an imbalance of under 0.2 electron followed the gradient poorly.", "At Ni, a coarser mesh of k-points may change the gradient by up to a quarter, or by 0.04 × 10²¹ V/m² where it is small."]}, "run_times": {"this_property": ["Our DFT code, r²SCAN single point with electric field gradients, 2 runs (5 atoms): 23 s (3,087 k-points) and 29 s (4,800 k-points) on 4 vCPUs (AMD EPYC).", "Our DFT code, r²SCAN single point (5 atoms, 1,125 k-points): 11 s on 4 vCPUs (AMD EPYC).", "Together these used 4.2 vCPU-minutes."]}}